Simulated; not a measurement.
{"material": "amorphous Si₆₅N₁₈C₁₇ at 2.502 g/cm³", "nominal_atomic_percent": {"C": 17.0, "N": 18.0, "Si": 65.0}, "how_its_cells_were_made": "Learned potentials (NEPs) cooled 6 melts of about 100 atoms (starting temperature 3300 to 3700 K) at 7.3 to 31 K/ps, at the stated density. Of several coolings of each, the amorphous one of lowest energy was annealed by the learned potential PET-MAD. The amorphous ones were 1 from NEP89 and 5 from the NEP fitted to PBEsol. VASP, in r²SCAN+rVV10 without spin, then relaxed each glass's atoms at 0 K. Springs hindered gas molecules from forming while it was hot. The density is an input. So fast a quench leaves far more dangling bonds than a real film has, and the composition may really crystallise or unmix.", "cell": "Number 4 of 6. One cell's values scatter about the glass's.", "atoms_in_the_cell": {"C": 17, "N": 18, "Si": 65}, "structure": {"method": "A learned potential's quench, last relaxed in r²SCAN+rVV10 by our DFT code.", "cubic_cell_side_angstrom": 11.484, "positions_angstrom": {"C": [[2.98, 0.68, 2.18], [2.16, 1.66, 5.07], [8.25, 2.17, 3.17], [10.46, 2.03, 5.7], [3.32, 10.84, 7.55], [3.69, 11.23, 10.78], [0.96, 1.22, 0.02], [4.07, 10.81, 4.63], [9.33, 3.99, 7.61], [10.92, 7.98, 4.5], [0.99, 10.41, 3.57], [5.52, 1.0, 8.64], [11.28, 1.7, 2.78], [10.66, 1.18, 8.97], [9.42, 10.87, 4.04], [8.11, 5.33, 10.29], [9.72, 4.33, 1.45]], "N": [[1.27, 10.52, 9.4], [0.88, 3.41, 7.53], [10.76, 6.39, 11.18], [10.53, 3.72, 10.13], [1.42, 9.98, 0.64], [10.75, 9.02, 10.38], [10.38, 10.85, 1.41], [3.88, 3.69, 7.96], [1.74, 7.75, 10.51], [0.02, 5.87, 8.64], [6.99, 3.5, 0.84], [2.33, 1.55, 8.95], [6.57, 3.36, 7.43], [9.49, 1.77, 0.39], [8.19, 1.1, 7.16], [8.01, 2.15, 9.64], [4.6, 1.71, 6.13], [11.0, 8.25, 1.69]], "Si": [[5.94, 2.09, 0.72], [10.98, 9.88, 4.65], [5.64, 4.63, 4.72], [7.87, 3.83, 4.12], [1.61, 10.13, 7.72], [2.37, 11.47, 0.54], [10.0, 9.11, 8.77], [3.3, 7.66, 11.42], [6.74, 5.05, 11.45], [7.9, 8.3, 6.21], [2.24, 4.53, 10.51], [10.14, 7.95, 0.13], [0.96, 9.33, 10.58], [2.68, 9.53, 4.15], [8.82, 5.52, 2.62], [6.89, 10.04, 10.65], [7.87, 10.09, 4.72], [10.88, 0.98, 1.08], [4.56, 9.63, 10.56], [3.41, 0.44, 6.0], [11.36, 3.6, 2.31], [4.45, 5.35, 8.32], [8.57, 2.89, 1.4], [1.13, 6.89, 4.49], [7.61, 9.48, 8.45], [6.96, 0.82, 2.49], [3.7, 0.44, 9.08], [5.72, 7.81, 5.47], [10.96, 10.38, 6.91], [0.17, 4.66, 4.49], [2.3, 3.22, 8.55], [4.07, 7.35, 7.09], [4.53, 0.53, 3.27], [10.44, 7.24, 2.94], [9.68, 2.14, 10.17], [8.8, 10.58, 2.19], [4.38, 5.57, 10.69], [1.44, 0.84, 3.43], [9.75, 4.96, 11.11], [11.02, 4.13, 8.47], [0.25, 9.84, 1.88], [3.62, 2.37, 1.54], [4.05, 2.55, 4.68], [6.4, 5.07, 7.11], [5.24, 6.67, 3.45], [0.74, 6.3, 10.21], [6.96, 6.72, 1.71], [3.04, 7.58, 2.73], [8.01, 2.65, 7.97], [4.62, 9.44, 8.04], [5.65, 10.19, 5.48], [0.84, 0.79, 9.62], [8.34, 5.52, 8.46], [5.12, 2.49, 7.57], [10.2, 6.85, 8.04], [9.61, 3.78, 5.76], [9.84, 1.32, 4.0], [7.98, 8.72, 0.85], [6.67, 1.12, 10.16], [2.15, 8.24, 6.18], [1.52, 3.0, 0.58], [9.98, 0.92, 7.25], [0.76, 2.75, 5.86], [9.9, 7.2, 5.84], [6.84, 11.47, 7.47]]}}, "density": {"method": "It's an input.", "g_per_cm3": 2.5}, "pressure": {"method": "The static pressure at that density, in r²SCAN+rVV10 by our DFT code.", "known_error": "It was within 1.5 GPa of VASP's in 19 films. It depends on the quench, and isn't a prediction of a deposited film's stress.", "gpa": -5.5}, "thermal_conductivity": {"method": "Calculated by the harmonic theory of Allen and Feldman, in r²SCAN+rVV10 without spin, by our plane-wave PAW DFT code. That relaxed the cell's atoms again at its volume, to 0.003 eV/Å, and found its force constants by perturbation theory, at 500 eV and the k-point (¼, ¼, ¼). They were interpolated to 4×4×4 wavevectors. The long-ranged forces of the Born charges are left out in this cell, where the filled and empty levels at that k-point, which may be a defect's, lie within 0.5 eV, and the levels there are smeared by 0.05 eV. A mode's diffusivity sums its couplings to the others by the heat flux, and we gave that sum's delta function a Gaussian's standard deviation of 1.4 meV, which is four spacings of the lower half of the modes. The modes have Bose–Einstein statistics, and the structure is frozen at every temperature. Anharmonicity, the long free paths of sound waves, any electrons' heat and a film's interfaces are left out.", "known_error": "It failed its check, and can read far too low. For 17 films of silicon nitride, silicon and carbon at room temperature, it gave a median 0.7 of the measured value, and 0.4 to 1.0 for eight in ten. It told them apart no better than one constant does. Hydrogenated silicon came out at a third of the measured value, and a bulk diamond-like carbon at under a tenth. Three carbon films read 0.8 to 1.5 at room temperature, and 0.4 to 0.9 at 100 K.", "cautions": ["Some of these results are doubtful; see the notes after them."], "at_300_k_w_per_m_k": 0.856, "along_x_y_and_z_at_300_k_w_per_m_k": [0.91, 0.812, 0.848], "by_temperature_w_per_m_k": {"100 K": 0.418, "150 K": 0.608, "200 K": 0.729, "250 K": 0.806, "300 K": 0.856, "400 K": 0.915, "500 K": 0.947, "600 K": 0.965}, "notes_on_the_results": {"cautions": ["In this cell, halving or doubling the Gaussian changes the value at 100 K by 14%."]}}, "run_times": ["r²SCAN+rVV10 relaxation, perturbation theory and Allen–Feldman sums in our DFT code (100 atoms): 581 s on 16 vCPUs (AMD EPYC)."]}